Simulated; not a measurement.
{"fragment": "MoO2", "formula": "MoO2", "covered_by": "Si*, 18 in the cell, or 16.2 a nm²", "face": "Mo(321)", "about": "Part of a network of reactions for the thermal atomic layer deposition of Mo on itself. The slab was cut from the crystal at rev-vdW-DF2's lattice (a = 3.149 Å), and is 8.2 Å thick, with its lowest 45% of atoms held. It has narrow (110) terraces, between close-packed steps. In rev-vdW-DF2's tests of this slab with Cl, CO and an adatom, a finer k-mesh than the energies' moved an energy of adsorption by up to 0.02 eV (0.9%), a wider cell (where the site was the same) by 0.010 eV (0.5%), and more held layers by 0.007 eV (0.4%), where the percentages are of those energies' mean size.", "method": "Plane-wave PAW DFT in our DFT code. rev-vdW-DF2 made the structures and vibrations, from starts that learned potentials proposed, and r²SCAN+rVV10, optB88-vdW and RPBE are single points on those structures. optB88-vdW is close kin to rev-vdW-DF2, so their agreement shows little. RPBE has no dispersion, so it binds large fragments too weakly, to the slab and to each other. A star marks what is adsorbed. Energies are electronic, with no zero-point energy unless they say so. PET-MAD ran with D3 dispersion. The slab is Mo66, with its lowest 30 atoms held, in a cell of 1.11 nm² by 27.5 Å, with a dipole correction. Its k-mesh is 2×2 shifted for structures and 3×3 for energies, which are extrapolated from a Gaussian smearing of 0.2 eV. Each energy had a search for lower electronic states. rev-vdW-DF2's also tested for a magnet, and the other methods have spin only where it found one. In a bond or a structure the slab's atoms are marked (s) and the layer's (l), and z is from the slab's highest atom under the layer alone. Atoms count as bonded within 1.22 times the sum of their covalent radii plus 0.1 Å, and hollows of different stacking aren't told apart. Wavenumbers are with the slab held still, so by the reduced mass the stretch of a bond to one of its atoms is too low, by up to about half where that atom is much the lighter. The layer is held still too, so the stretch of a heavy atom's bond to one of its light atoms can be several times too low. The layer serves as the surface. Its atoms stay near their places in the lowest arrangement found in which all touch the slab, and none of the slab's moves by over about 1.8 Å. Each energy is taken against that layer alone. Whatever the equation names is added to the whole layer. Whether such a layer would form, or last at a process's temperature, isn't tested here.", "the_layer_alone_in_rev-vdW-DF2": {"copies_by_their_bonds": {"Si to 3 Mo": 5, "Si to 2 Mo": 4, "Si to 6 Mo": 4, "Si to 1 Mo": 2, "Si to 4 Mo": 2, "Si to 5 Mo": 1}, "contacts_of_bonding_length_between_copies": {"Si–Si": 29}}, "known_errors": ["Against 9 binding energies of H, O and small molecules on Ru, Rh and Ir, derived from measurements, the mean absolute error was 0.33 eV (29% of the mean size) in rev-vdW-DF2, 0.49 (43%) in r²SCAN+rVV10, 0.33 (29%) in optB88-vdW and 0.29 (25%) in RPBE. In rev-vdW-DF2, all of them were too strong. RPBE's error is mostly that of NH₃ and two alkanes, which it binds too weakly or not at all. In rev-vdW-DF2, 7 differences between them of over 0.2 eV (0.61 on average) were 25% off, and 100% had the right sign. So rev-vdW-DF2 missed our pass mark (0.2 eV and 25%, with differences under 50% off and 85% right in sign). Trends between faces are barely tested. No measured case had a halogen, a precursor or a large ligand, or was on Mo or a compound.", "In all 26 whole reactions that were checked against tabulated enthalpies (of metal halides, carbonyls and RuO₄), all four methods put the way from the gaseous precursor to the film too far uphill, by a mean 1.6 to 1.9 eV a molecule (47% to 57% of the mean size). Their spread doesn't show this error, and how it's shared among the steps is unknown.", "That check is of clean faces. Among spectators only two values were checked, water's binding among O on Ru and CO's barrier to burning among O on Rh (with 0.44 of a layer, against the measured 0.5), and the mean absolute error was 0.18 eV (20% of the mean size) in rev-vdW-DF2, 0.33 (37%) in r²SCAN+rVV10, 0.18 (21%) in optB88-vdW and 0.27 (30%) in RPBE. These are too few for a pass.", "A lower arrangement may exist. A fragment that is no step's reactant has seldom had such a start.", "Of 161 random states and tops on covered faces, a search twice as long from another seed found one lower by over 0.1 eV for 29 (18%), by 1.12 eV at most, and only a higher one for 25. It found one for 1 of the 2 that had none.", "In 14 random cases with no spin in the narrower cells, VASP's r²SCAN+rVV10 gave the saddles' heights over their two ends within 0.008 eV of this program's on average (1.0% of their mean size), and 0.04 eV at worst."], "search": "The learned potential PET-MAD relaxed 112 starts, and then 64 changes to the lowest. Another learned potential relaxed the lowest again, with more starts. DFT relaxed 5 of the proposed structures.", "reaction": "MoO2(g) → MoO2*", "its_energy_eV": {"covered": {"rev-vdW-DF2": -6.06, "r²SCAN+rVV10": -6.52, "optB88-vdW": -6.02, "RPBE": -4.7, "range": "1.82 eV, 31% of their mean size (0.50 eV without RPBE)", "signs": "agree"}, "clean": {"rev-vdW-DF2": -7.7, "r²SCAN+rVV10": -8.03, "optB88-vdW": -7.57, "RPBE": -6.19}}, "rise_from_the_clean_face_eV": {"rev-vdW-DF2": 1.63, "r²SCAN+rVV10": 1.51, "optB88-vdW": 1.55, "RPBE": 1.49, "range": "0.14 eV, 9% of their mean size (0.12 eV without RPBE)", "signs": "agree"}, "in_rev-vdW-DF2": {"bonded": "Mo to 1 Mo and 5 Si; O to 2 Si (×2)", "bonded_on_the_clean_face": "Mo to 6 Mo; O to 3 Mo; O to 2 Mo", "bonds_to_the_slab_Å": {"Mo1–Si(l)": [2.35, 2.43, 2.55, 2.57, 2.59], "Mo1–Mo(s)": [3.4], "O2–Si(l)": [1.72, 1.76], "O3–Si(l)": [1.72, 1.8]}, "own_bonds_Å": {"Mo1–O2": 2.32, "Mo1–O3": 2.28}, "bader_charge_e": -2.69, "bader_charges_e": {"Mo1": 0.45, "O2": -1.58, "O3": -1.56}, "work_function_eV": {"the_layer_alone": 4.81, "with_it": 4.72}, "wavenumbers_cm-1": "186 200 219 255 295 435 499 546 609", "structure_Å": "Mo1 0.00 0.00 2.13; O2 2.21 0.52 2.57; O3 0.38 2.20 2.56; Mo(s) -1.86 -1.73 -0.13; Si(l) -1.26 0.83 0.33; Si(l) -2.56 -0.26 2.19; Si(l) -0.07 -2.54 2.34; Si(l) 1.76 1.78 1.48; Si(l) 0.92 -1.35 0.32; Si(l) 3.68 0.08 1.71; Si(l) 0.09 3.64 1.67"}, "doubts": ["Some of these results are doubtful; see the notes after them."], "notes_on_the_results": {"doubts": ["MoO2* moves distant atoms of the slab or the layer by up to 0.92 Å, so its energy may include a change of the face itself."]}, "run_times": ["a search for a fragment's layers with the learned potential PET-MAD (92 atoms): 1,812 s on 16 vCPUs (AMD EPYC).", "anneals by molecular dynamics, and relaxations with a learned potential, and not DFT (84 atoms): 105 s on one shared H100.", "relaxations with a learned potential, and not DFT, 2 runs (84 to 87 atoms): 1 to 24 s each on one shared H100.", "rev-vdW-DF2 relaxation of a slab in our DFT code, 10 runs (84 to 87 atoms): 107 to 460 s each on 16 vCPUs (AMD EPYC, Intel Xeon).", "rev-vdW-DF2 single point on a slab in our DFT code, with a search for lower electronic states, 4 runs (84 to 87 atoms): 30 to 689 s each on 16 vCPUs (AMD EPYC).", "a search for a fragment's poses with the learned potential PET-MAD (87 atoms): 575 s on 16 vCPUs (AMD EPYC).", "r²SCAN+rVV10 single point on a slab in our DFT code, with a search for lower electronic states, 2 runs (84 to 87 atoms): 167 to 572 s each on 16 vCPUs (AMD EPYC, Intel Xeon).", "optB88-vdW single point on a slab in our DFT code, with a search for lower electronic states, 2 runs (84 to 87 atoms): 87 to 183 s each on 16 vCPUs (AMD EPYC, Intel Xeon).", "RPBE single point on a slab in our DFT code, with a search for lower electronic states, 2 runs (84 to 87 atoms): 61 to 106 s each on 16 vCPUs (AMD EPYC, Intel Xeon).", "rev-vdW-DF2 force constants of an adsorbate by finite differences in our DFT code (87 atoms): 990 s on 16 vCPUs (Intel Xeon)."]}